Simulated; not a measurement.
{"formula": "C6H3O2NCl2", "space_group": "P-1", "property": "electric field gradients and quadrupole couplings", "method": {"name": "r²SCAN+rVV10", "program": "dft", "known_error": "In our tests on 74 crystals, 83 quadrupole couplings of various elements lay typically 10% from the measured ones, and within 25% four times in five, though small ones can be far off."}, "notes": ["The gradients are for atoms at rest. Vzz is the tensor's principal value of largest size. A coupling is the size of eQVzz/h, for the isotope's tabulated quadrupole moment Q (Stone, IAEA, INDC(NDS)-0833, 2021). A site's number counts its element's sites in the structure's order.", "Our tests had no ²H, and no ¹⁴N in a molecule. Where water or a CH₃, NH₃ or NH₄ group turns, a measured coupling is an average, and can be far smaller.", "The remaining notes are on the crystal's structure and ground state.", "Another structure of this formula may hold other molecules, as an isomer does, and then isn't a form of the same compound.", "In a crystal of molecules, the gap in r²SCAN+rVV10 was typically 35 to 45% narrower than by G₀W₀ in our tests."], "caution": "Some of these results are doubtful; see the notes after them.", "values": {"sites": {"C1": {"Vzz_1e21_V_per_m2": 3.28, "asymmetry": 0.29}, "C2": {"Vzz_1e21_V_per_m2": 2.69, "asymmetry": 0.35}, "C3": {"Vzz_1e21_V_per_m2": 2.45, "asymmetry": 0.92}, "C4": {"Vzz_1e21_V_per_m2": -3.25, "asymmetry": 0.62}, "C5": {"Vzz_1e21_V_per_m2": 2.6, "asymmetry": 0.33}, "C6": {"Vzz_1e21_V_per_m2": -2.91, "asymmetry": 0.53}, "H1": {"Vzz_1e21_V_per_m2": 2.72, "asymmetry": 0.06, "isotope": "2H", "quadrupole_coupling_size_MHz": 0.188, "highest_NQR_line_MHz": 0.144}, "H2": {"Vzz_1e21_V_per_m2": 2.82, "asymmetry": 0.07, "isotope": "2H", "quadrupole_coupling_size_MHz": 0.195, "highest_NQR_line_MHz": 0.149}, "H3": {"Vzz_1e21_V_per_m2": 2.83, "asymmetry": 0.06, "isotope": "2H", "quadrupole_coupling_size_MHz": 0.196, "highest_NQR_line_MHz": 0.15}, "O1": {"Vzz_1e21_V_per_m2": -22.2, "asymmetry": 0.63, "isotope": "17O", "quadrupole_coupling_size_MHz": 13.7, "highest_NQR_line_MHz": 3.87}, "O2": {"Vzz_1e21_V_per_m2": -22.4, "asymmetry": 0.64, "isotope": "17O", "quadrupole_coupling_size_MHz": 13.9, "highest_NQR_line_MHz": 3.89}, "N": {"Vzz_1e21_V_per_m2": -2.02, "asymmetry": 0.24, "isotope": "14N", "quadrupole_coupling_size_MHz": 0.997, "highest_NQR_line_MHz": 0.806}, "Cl1": {"Vzz_1e21_V_per_m2": 35.7, "asymmetry": 0.13, "Vzz_axis": "towards a neighbouring C", "isotope": "35Cl", "quadrupole_coupling_size_MHz": 70.5, "highest_NQR_line_MHz": 35.3}, "Cl2": {"Vzz_1e21_V_per_m2": 37.6, "asymmetry": 0.19, "Vzz_axis": "towards a neighbouring C", "isotope": "35Cl", "quadrupole_coupling_size_MHz": 74.2, "highest_NQR_line_MHz": 37.3}}}, "structure": {"cell": {"a": 7.087, "b": 7.193, "c": 8.155, "alpha": 71.31, "beta": 70.85, "gamma": 64.14}, "sites": [["C", "2i", 0.061, 0.2397, 0.1057], ["C", "2i", 0.0948, 0.7313, 0.1282], ["C", "2i", 0.102, 0.2503, 0.7536], ["C", "2i", 0.114, 0.734, 0.9534], ["C", "2i", 0.2563, 0.2206, 0.9859], ["C", "2i", 0.28, 0.2277, 0.8078], ["H", "2i", 0.0455, 0.2333, 0.2439], ["H", "2i", 0.2287, 0.7136, 0.1757], ["H", "2i", 0.3931, 0.2007, 0.0308], ["O", "2i", 0.0035, 0.1697, 0.5517], ["O", "2i", 0.2236, 0.3357, 0.4498], ["N", "2i", 0.1119, 0.2513, 0.5717], ["Cl", "2i", 0.3592, 0.7052, 0.8054], ["Cl", "2i", 0.4706, 0.8074, 0.3305]], "relaxed_in": "r²SCAN+rVV10", "starting_structure": "a measured one from the Crystallography Open Database"}, "ground_state": {"method": "r²SCAN+rVV10", "program": "dft", "energy_above_hull_meV_per_atom": 467, "magnetic_order": "none"}, "notes_on_the_results": {"notes": ["By Löwdin's projections, Cl1's p orbital along the axis of Vzz holds 1.25 electrons, and the two across it 1.93 each on average; Cl2's p orbital along the axis of Vzz holds 1.23 electrons, and the two across it 1.92 each on average. These counts move charge from anions to cations, so they compare only between sites with like neighbours, and to about 0.03 electron. In our tests such counts followed large changes of a gradient, but not always those of about 10%.", "Where the asymmetry is near 1, Vzz's sign and axis say little.", "The remaining notes are on the crystal's structure and ground state.", "Another structure of this formula, a measured one (COD 4512760) in space group C2/c, lies 220 meV per atom below the crystal."]}, "run_times": {"this_property": ["r²SCAN+rVV10 single point with electric field gradients (28 atoms, 144 k-points): 16 s on 16 vCPUs (Intel Xeon).", "r²SCAN+rVV10 single point (28 atoms, 144 k-points): 34 s on 16 vCPUs (Intel Xeon).", "Together these used 13 vCPU-minutes."]}}